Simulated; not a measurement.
{"formula": "Ag2ZrSe2S", "space_group": "C2/m", "property": "relaxed structure and formation energy", "method": {"name": "r²SCAN", "program": "dft", "known_error": "On compounds other than oxides and halides in our tests, it missed measured formation enthalpies by 0.06 eV per atom and volumes by 1.6% on average. Its competing phases and elements may have used any of our builds. Put on one zero, their energies agreed within 0.13 meV per atom in nine of ten, but about one magnetic run in fifty ended in another state."}, "notes": ["A learned potential took the relaxation's first steps, and DFT finished it. No distortion of lower symmetry was looked for, except any that an order of spins or orbitals brings, so the crystal may be unstable against one.", "The hull is built from a list of measured and predicted phases of these elements, in the same method. Most of those were relaxed by a learned potential and then loosely by DFT, which in a few left the potential's cell as it was.", "In our tests the cohesive energies of 22 transition metals missed by 0.4 eV per atom on average, and a compound carries its elements' errors in proportion.", "A label such as Ag1 counts that element's sites, in the structure's order.", "Our list of phases has no other structure of this formula, so none was compared.", "r²SCAN puts Cu's and Ag's filled d levels too high, so such a compound's gap is typically 0.6 to 1.1 eV too narrow, and can close."], "caution": "Some of these results are doubtful; see the notes after them.", "structure": {"cell": {"a": 19.785, "b": 3.919, "c": 7.277, "beta": 89.63}, "sites": [["Ag", "4i", 0.0234, 0, 0.1815], ["Ag", "4i", 0.3015, 0, 0.5088], ["Zr", "4i", 0.3517, 0, 0.9334], ["Se", "4i", 0.2394, 0, 0.1969], ["Se", "4i", 0.4224, 0, 0.6347], ["S", "4i", 0.1034, 0, 0.879]], "relaxed_in": "r²SCAN", "before_relaxation": {"source": "a calculated one from the Open Quantum Materials Database", "space_group": "C2/m", "cell": {"a": 19.886, "b": 3.958, "c": 7.307, "beta": 90.13}, "sites": [["Ag", "4i", 0.0265, 0, 0.1797], ["Ag", "4i", 0.3005, 0, 0.5163], ["Zr", "4i", 0.3529, 0, 0.9327], ["Se", "4i", 0.24, 0, 0.1953], ["Se", "4i", 0.4232, 0, 0.6322], ["S", "4i", 0.1027, 0, 0.8788]]}}, "values": {"formation_energy_eV_per_atom": -0.848, "energy_above_hull_meV_per_atom": 61, "cohesive_energy_eV_per_atom": 4.09, "band_gap_eV": 0.97, "gap_is_direct": true, "least_direct_gap_eV": 0.97, "density_g_per_cm3": 5.85, "volume_Å3_per_atom": 23.51, "magnetic_order": "none", "dimensions_of_bonding": 3, "is_polar": false, "nearest_neighbours_Å": {"Ag–S": 2.55, "Zr–S": 2.55, "Ag–Se": 2.57}, "neighbours": {"Ag1": "2 S at 2.55 and 2.70 Å, 2 Se at 2.61 Å, 1 Ag at 2.80 Å and 2 Zr at 3.26 Å [AgS₂Se₂ tetrahedron, angles 97 to 120°]", "Ag2": "4 Se (1 at 2.57, 1 at 2.59 and 2 at 3.01 Å), 2 Ag at 2.83 Å and 1 Zr at 3.25 Å [AgSe₄, with angles of 81, 90, 120 and 140°]", "Zr": "2 S at 2.55 Å, 4 Se (1 at 2.58, 2 at 2.83 and 1 at 2.93 Å) and 3 Ag (1 at 3.25 and 2 at 3.26 Å) [ZrS₂Se₄ octahedron, uneven bonds, angles 75 to 105°]", "Se1": "3 Ag (1 at 2.59 and 2 at 3.01 Å) and 3 Zr (2 at 2.83 and 1 at 2.93 Å)", "Se2": "3 Ag (1 at 2.57 and 2 at 2.61 Å) and 1 Zr at 2.58 Å", "S": "2 Ag at 2.55 and 2.70 Å and 2 Zr at 2.55 Å"}, "shortest_distances_of_other_pairs_Å": {"Zr–Zr": 3.92}, "lowest_mixture_of_other_formulas": [{"formula": "Ag2Se", "space_group": "P2_12_12_1", "share_of_atoms": 0.5, "formation_energy_eV_per_atom": -0.132, "structure_is_from": "the Materials Project"}, {"formula": "ZrS2", "space_group": "P-3m1", "share_of_atoms": 0.25, "formation_energy_eV_per_atom": -1.793, "structure_is_from": "the Materials Project"}, {"formula": "ZrSe2", "space_group": "P-3m1", "share_of_atoms": 0.25, "formation_energy_eV_per_atom": -1.577, "structure_is_from": "the Materials Project"}], "energy_above_that_mixture_meV_per_atom": 61}, "notes_on_the_results": {"notes": ["In a separate calculation of its elastic constants at 0 K, a strain lowered the structure's energy, so it came out mechanically unstable. These values are for it undistorted.", "Through its 2 Se and 2 S, Ag1 shares edges with 1 Ag and 2 Zr, and corners with 4 Ag (Ag–Se–Ag 97 to 125°) and 2 Zr. Through its 4 Se, Ag2 shares a face with 1 Zr, edges with 2 Ag, and corners with 4 Ag (Ag–Se–Ag 81 to 125°) and 7 Zr. Through its 4 Se and 2 S, Zr shares a face with 1 Ag, edges with 2 Ag and 4 Zr, and corners with 9 Ag.", "The formation energy is relative to fcc Ag, ω-Zr (lower in r²SCAN than its usual form), trigonal Se and orthorhombic S₈.", "No moments survive from a start with parallel spins.", "The band gap is direct, at the zone-boundary point k = (1, 0, 0). Here k is in the reciprocal axes of the conventional cell."]}, "run_times": {"relaxation_and_ground_state": ["The learned potential PET-MAD, first guess at the structure, which DFT may not use (12 atoms): 11 s on 4 vCPUs (Intel Xeon).", "r²SCAN single point, 3 runs (12 atoms): from 16 s (36 k-points, spin-polarised) to 29 s (160 k-points) on 4 vCPUs (AMD EPYC), summing to 66 s.", "r²SCAN relaxation (12 atoms, 80 k-points, 8 steps): 17 s on 16 vCPUs (AMD EPYC).", "r²SCAN single point with band energies, 2 runs (12 atoms, 135 k-points): 10 s (bands at 33 k-points) and 19 s (bands at 130 k-points) on 16 vCPUs (AMD EPYC).", "Together these used 17 vCPU-minutes."]}}